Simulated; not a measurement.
{"property": "core-level binding energies and their shifts (XPS)", "surface": "α-cristobalite SiO₂(101) with 4.9 single silanols per nm²", "species": "What this step leaves on the surface.", "step": "First ligand exchange, on α-cristobalite SiO₂(101) with 4.9 single silanols per nm²: MoOCl₄ binds at O–H and loses Cl as HCl", "equation": "O–H* + MoOCl₄ → O–MoOCl₃* + HCl", "notation": "A star marks what is bound to the surface.", "molecules": ["MoOCl₄, tetrachlorooxomolybdenum", "HCl, hydrogen chloride"], "structure_from": "r²SCAN+rVV10 in our DFT code relaxed it, after a search with a learned potential. In that functional the step's energy is -0.33 eV, where a negative one is downhill. That doesn't show that the step occurs, and the product may have lower forms.", "series": ["Core levels after a step on several surfaces: MoOCl₄ binds at X–H and loses Cl as HCl, changing the surface", "Core levels after a step on α-cristobalite SiO₂(101) with 4.9 single silanols per nm²: MOCl₄ binds at O–H and loses Cl as HCl, changing the central atom M", "Core levels after a step on α-cristobalite SiO₂(101) with 4.9 single silanols per nm²: a precursor of Mo binds at O–H and loses Cl as HCl, changing the rest of the precursor"], "slab": "The slab was cut from the bulk crystal, with two sheets of tetrahedra. Its lowest layers are held at the bulk's places, and their cut bonds are capped with H. Its top was annealed with the learned potential PET-MAD-S 1.6, and r²SCAN+rVV10 then chose among several forms. Here its cell has 65 O, 32 Si, 15 H, Mo and 3 Cl in all, on 1.63 nm², which makes 0.61 of the added species per nm².", "definition": "A binding energy is the energy that takes one electron out of that atom's core shell, with the other electrons relaxed and the nuclei held, as in the main line of an X-ray photoelectron spectrum (XPS). It counts from the clean face's vacuum level, with the substrate's own lines held where they are on the clean face, as spectra are aligned in practice. A measured spectrum counts from the sample's Fermi level, and so lies several eV lower, so it's the distances between the lines here, the substrate's included, that compare with one. A shift is this line less the other, so that a positive one is a higher binding energy. Its initial-state part is the change in the depth of the shell's Kohn–Sham level without a hole, and its final-state part is the rest, which is negative where the hole is better screened. Satellites, multiplets and vibrations are left out.", "method": "Plane-wave PAW DFT in VASP 6.6.1, in r²SCAN, HSE06 and PBEsol, all on that one structure, with a cutoff of 450 eV, real-space projectors, Gaussian smearing of 0.05 eV, the Γ point, and the Coulomb kernel cut off across the vacuum. The PAW files are O, Si_GW, H, Mo_sv and Cl_GW. Each energy is the difference of two self-consistent total energies, with and without the hole (ΔSCF). The hole is spherical and has no spin, and the rest of the core is frozen. The runs have no spin. The electron leaves the slab. Our own classical correction turns the thin slab, with a hole in every cell, into a thick solid with one hole. It treats the hole as a charge in a layered dielectric (after Komsa and Pasquarello, Phys. Rev. Lett. 110, 095505, 2013), whose permittivity is the slab's own answer to a field in r²SCAN. With a hole the bands' fillings are held, with few or no empty bands, so VASP's warnings of too few bands and of their order are expected. The energy is minimised until a step gains under 3 meV, or for at most 16 steps (twice, if those still gain over 30), in PBEsol from the ground state's orbitals, and then in each other functional from the last one's. That aims at the state which grows out of the ground state, though where the hole pulls an empty level down, electrons can drift into it. Charges are Bader's, from critic2, and count the hole's own. They're only a rough guide to a shift, since a hole makes its atom's basin swell, and the border between two atoms of one element moves easily. So a species' gain of Bader electrons overstates what the hole draws from the slab, most of all where its atom is bonded to the surface. A bond here is a distance within about 0.4 Å of the sum of two covalent radii.", "scale": "", "known_errors": "Our lab check was on OH, water and small molecules on oxides, half of them on TiO₂. r²SCAN missed 14 measured shifts between two lines of one element in one sample by 0.30 eV on average, or 11% of their mean size (HSE06 by 0.31 eV and PBEsol by 0.29 eV), and by 1.1 at most, and had the right sign in 14 of the 14 of 0.2 eV or more. It missed 4 distances between lines of unlike elements by 0.34 eV on average, or 0.16% (HSE06 by 0.26 eV and PBEsol by 0.53 eV), and by 0.5 at most. That met our own marks. It had no case like this one, with such a species on this sort of substrate, so these values' errors may be larger. A transition metal's own line in a compound is less sure: r²SCAN missed 6 measured shifts of Ti, Cr, Fe and Co between gases by 0.45 eV on average, or 18% (HSE06 by 0.30 eV). The scale of Mo is set in a metallic crystal, and carries over to other materials less well. On such scales r²SCAN's binding energies of gases were off from measurements by -0.1 to +0.1 eV for Sn, -1.2 to -0.3 eV for Ti, -1.1 to -0.3 eV for Cr, +0.3 to +0.4 eV for Fe and +0.2 to +0.9 eV for Co (at most 0.3%), and no other element was tested. A distance between such a line and another element's has that error too, and shifts between like compounds should be surer. On the molecules by which we chose the PAW files, r²SCAN's shifts differed on average from those of all-electron PySCF, whose whole core relaxes, by 0.17 eV for Mo (3%; 4 molecules; 0.04 eV in the final-state part alone), 0.09 eV for Cl (3%; 7 molecules; 0.03 eV in the final-state part alone), 0.03 eV for O (2%; 8 molecules; 0.05 eV in the final-state part alone) and 0.18 eV for Si (7%; 6 molecules; 0.11 eV in the final-state part alone). In tests on a few insulators and semiconductors, a line moved by 0.03 eV on average and 0.16 at most with the holes twice as far apart, at the same coverage (21 holes, in PBEsol); by 0.03 eV on average and 0.10 at most with a thicker slab (9 holes, in PBEsol); by 0.01 eV on average and 0.08 at most with a finer k-mesh (15 holes, in PBEsol); by 0.03 eV on average and 0.13 at most with a cutoff of 600 eV and exact projectors (9 holes, in r²SCAN). Between our thin slabs of one compound, the distance of the substrate's own lines from each other varies by up to about 0.4 eV (0.7 in SrTiO₃). No shift of a surface species from a free molecule was checked against measurements, and such a one also has the error of the face's vacuum level. The lines are for this coverage, and include the field of the species in the other cells. In three PBEsol tests outside metals, a quarter of the coverage moved a line by 0.14 to 0.37 eV, or 14 to 27% of the species' change to the vacuum level. A line also depends on its structure: bonds 0.02 Å shorter moved one molecule's Hf 4f by 0.22 eV.", "substrate": {"about": "Its own lines are of a hole on one atom near the clean slab's middle, which is only 4 Å under its outermost atoms, moved by their initial-state shifts to the mean of that element's atoms there.", "binding_energy_eV": {"Si 2p3/2": {"r²SCAN": 108.64, "HSE06": 108.69, "PBEsol": 108.4}, "O 1s": {"r²SCAN": 537.97, "HSE06": 537.95, "PBEsol": 537.94}}, "electronic_permittivity_in_the_slab's_middle_in_r²SCAN": 2.2, "change_of_the_vacuum_level_from_the_clean_face's_in_r²SCAN_eV": -0.01}, "lines": [{"line": "Mo 3d5/2", "atom": "Mo1", "which_is": "Mo in Cl3MoO, bonded to O and 3 Cl, and to O of the surface", "atoms_like_it_with_itself": 1, "bond_lengths_ang": {"O": [1.65], "Cl": [2.31, 2.32, 2.33], "surface O": [1.84]}, "height_over_the_clean_face's_outermost_heavy_atom_ang": 1.7, "rerun": "So r²SCAN and HSE06 were run again from r²SCAN's own ground state, which stops sooner, with less of that transfer, and those are the values here. Where a transfer is real, the first value may be the better one. PBEsol's correction for the images takes the new dipole too. At first r²SCAN gave 239.28 eV.", "doubt": "Its energy was slow to settle, probably as electrons drifted into a level that the hole pulls down. So every functional's value may include some or all of that transfer, and a measured line may be split, or lie higher. The functionals differ by over 1 eV, which is far more than usual.", "binding_energy_eV": {"r²SCAN": 239.58, "HSE06": 240.36, "PBEsol": 238.95}, "shifts": [{"from": "free MoOCl4's Mo bonded to O and 4 Cl", "eV": {"r²SCAN": -0.5, "HSE06": -0.43, "PBEsol": -0.58}, "initial-state_part_in_r²SCAN_eV": 0.28, "final-state_part_in_r²SCAN_eV": -0.78}], "in_r²SCAN": {"bader_charge_without_and_with_the_hole_e": [2.51, 2.16], "species'_gain_of_bader_electrons_with_the_hole": 0.41, "correction_for_the_hole's_images_already_included_eV": 2.17}}, {"line": "Cl 2p3/2", "atom": "Cl2", "which_is": "Cl in Cl3MoO, bonded to Mo", "atoms_like_it_with_itself": 3, "bond_lengths_ang": {"Mo": [2.32]}, "height_over_the_clean_face's_outermost_heavy_atom_ang": 2.7, "doubt": "Its energy was slow to settle, probably as electrons drifted into a level that the hole pulls down. So every functional's value may include some or all of that transfer, and a measured line may be split, or lie higher. ", "binding_energy_eV": {"r²SCAN": 205.25, "HSE06": 205.37, "PBEsol": 205.24}, "shifts": [{"from": "free MoOCl4's Cl bonded to Mo", "eV": {"r²SCAN": -0.54, "HSE06": -0.47, "PBEsol": -0.58}, "initial-state_part_in_r²SCAN_eV": 0.01, "final-state_part_in_r²SCAN_eV": -0.55}], "in_r²SCAN": {"bader_charge_without_and_with_the_hole_e": [-0.49, 0.1], "species'_gain_of_bader_electrons_with_the_hole": 0.22, "range_of_the_like_atoms'_initial-state_shifts_from_this_one_eV": [-0.02, 0.04], "correction_for_the_hole's_images_already_included_eV": 2.24}}, {"line": "O 1s", "atom": "O3", "which_is": "O in Cl3MoO, bonded to Mo", "atoms_like_it_with_itself": 1, "bond_lengths_ang": {"Mo": [1.65]}, "height_over_the_clean_face's_outermost_heavy_atom_ang": 2.9, "doubt": "Its energy was slow to settle, probably as electrons drifted into a level that the hole pulls down. So every functional's value may include some or all of that transfer, and a measured line may be split, or lie higher. ", "binding_energy_eV": {"r²SCAN": 538.44, "HSE06": 538.63, "PBEsol": 538.39}, "shifts": [{"from": "the substrate's own line", "eV": {"r²SCAN": 0.47, "HSE06": 0.68, "PBEsol": 0.45}, "initial-state_part_in_r²SCAN_eV": 2.23, "final-state_part_in_r²SCAN_eV": -1.76}, {"from": "free MoOCl4's O bonded to Mo", "eV": {"r²SCAN": -0.68, "HSE06": -0.59, "PBEsol": -0.72}, "initial-state_part_in_r²SCAN_eV": 0.04, "final-state_part_in_r²SCAN_eV": -0.72}], "in_r²SCAN": {"bader_charge_without_and_with_the_hole_e": [-0.65, -0.45], "species'_gain_of_bader_electrons_with_the_hole": 0.26, "correction_for_the_hole's_images_already_included_eV": 2.21}}, {"line": "O 1s", "atom": "O4", "which_is": "surface O bonded to Si, and to Mo of the species", "atoms_like_it_with_itself": 1, "bond_lengths_ang": {"Si": [1.66], "species Mo": [1.84]}, "height_over_the_clean_face's_outermost_heavy_atom_ang": 0.1, "binding_energy_eV": {"r²SCAN": 538.09, "HSE06": 538.12, "PBEsol": 538.09}, "shifts": [{"from": "the substrate's own line", "eV": {"r²SCAN": 0.12, "HSE06": 0.17, "PBEsol": 0.15}, "initial-state_part_in_r²SCAN_eV": 1.37, "final-state_part_in_r²SCAN_eV": -1.25}], "in_r²SCAN": {"bader_charge_without_and_with_the_hole_e": [-1.25, -0.79], "correction_for_the_hole's_images_already_included_eV": 2.14}}], "agreement_of_the_functionals": {"shifts_whose_sign_they_agree_on": 5, "shifts_whose_sign_they_disagree_on": 0, "their_mean_span": "0.13 eV, or 29% of the shifts' mean size"}, "clean_face's_top_atoms'_binding_energies_in_r²SCAN_eV": ["O bonded to H and Si, 0.3 Å deep: 538.52", "O bonded to 2 Si, 1.3 Å deep: 538.13", "O bonded to 2 Si, 1.9 Å deep: 538.04", "O bonded to 2 Si, 2.9 Å deep: 537.98"], "structure": {"about": "In Å, with z along the outward normal. The atoms with lines are numbered, and the rest of the species and the slab's nearest atoms follow.", "cell_ang": [[12.857, 0.0, 0.0], [-2.052, 12.692, 0.0], [0.0, 0.0, 22.0]], "atoms": ["Mo1 0.00 0.00 0.00", "Cl2 0.72 -1.94 1.05", "O3 -0.24 1.09 1.22", "O4 -0.39 0.89 -1.56", "Cl -2.09 -1.02 -0.01", "Cl 2.24 0.38 -0.43", "Si -0.21 1.52 -3.08", "H -3.54 0.15 -1.34", "O 1.05 2.51 -3.00", "O -1.57 2.30 -3.42", "H 3.08 -2.06 -0.88", "O -0.01 0.31 -4.12", "H -0.20 -3.10 -1.22", "O -0.11 -2.58 -2.02", "O -3.94 0.64 -2.07", "O 2.21 -0.85 -3.42", "O 3.36 -2.54 -1.67", "Si 3.54 -1.70 -3.05"]}, "run_times": ["the ground state of a slab in VASP, in PBEsol and then r²SCAN and then HSE06, with its answer to a field (116 atoms): 3,459 s on 16 vCPUs (Intel Xeon).", "a core hole of a slab in VASP, in PBEsol and then r²SCAN and then HSE06, 4 runs (116 atoms): 769 to 1,383 s each on 16 vCPUs (AMD EPYC, Intel Xeon).", "a core hole of a slab in VASP, in r²SCAN and then HSE06 (116 atoms): 1,309 s on 16 vCPUs (AMD EPYC)."]}